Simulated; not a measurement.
{"formula": "Li3Cu2HP4O14", "space_group": "P-1", "property": "relaxed structure and formation energy", "method": {"name": "r²SCAN+U (U = 3 eV on Cu)", "program": "dft", "known_error": "On oxides, oxysalts and halides of mono- and divalent Cu in our tests, each left out of the fit of its elements' energies, it missed measured formation enthalpies by 0.02 eV per atom on average. Its competing phases and elements may have used any of our builds. Put on one zero, their energies agreed within 0.13 meV per atom in nine of ten, but about one magnetic run in fifty ended in another state."}, "notes": ["The hull is built from a list of measured and predicted phases of these elements, in the same method. Most of those were relaxed by a learned potential and then loosely by DFT, which in a few left the potential's cell as it was.", "The energies of the metals with a U, and of O₂, F₂ and Cl₂, each have a shift that is fitted to measured formation enthalpies.", "A label such as Li1 counts that element's sites, in the structure's order.", "The formation energy is relative to bcc Li, Cu's fitted energy, H₂ molecules, black P (measured enthalpies usually start from red P or else from white P, which lies higher) and O₂'s fitted energy.", "Our list of phases has no other structure of this formula, so none was compared.", "Its gap is called direct or indirect in the zone of the magnetic cell, which is twice as large as the crystal's primitive cell and folds its bands.", "In our tests on ten oxides and oxychlorides of divalent Cu, the gap in r²SCAN with a U missed measured ones by 0.4 eV on average, and was from 1.0 too narrow to 0.4 too wide.", "r²SCAN+U can choose the wrong magnetic order, or give one to a crystal that really has none."], "caution": "Some of these results are doubtful; see the notes after them.", "structure": {"cell": {"a": 4.847, "b": 4.996, "c": 13.002, "alpha": 83.34, "beta": 74.76, "gamma": 61.71}, "sites": [["Li", "1a", 0, 0, 0], ["Li", "2i", 0.3698, 0.718, 0.4285], ["Cu", "2i", 0.1753, 1.0501, 0.7531], ["H", "1d", 0.5, 0, 0], ["P", "2i", 0.1025, 0.3545, 0.352], ["P", "2i", 0.2745, 0.3608, 0.1283], ["O", "2i", 0.1115, 0.66, 0.3373], ["O", "2i", 0.0607, 0.2911, 0.2373], ["O", "2i", 0.1246, 0.7031, 0.1197], ["O", "2i", 0.1892, 0.635, 0.5689], ["O", "2i", 0.25, 0.2099, 0.0388], ["O", "2i", 0.3826, 0.7807, 0.8584], ["O", "2i", 0.4231, 0.087, 0.3651]], "relaxed_in": "r²SCAN+U (U = 3 eV on Cu)", "before_relaxation": {"source": "a calculated one from the Open Quantum Materials Database", "space_group": "P-1", "cell": {"a": 4.934, "b": 4.944, "c": 12.195, "alpha": 89.57, "beta": 79.7, "gamma": 61.24}, "sites": [["Li", "1a", 0, 0, 0], ["Li", "2i", 0.379, 0.8003, 0.4738], ["Cu", "2i", 0.2028, 0.9998, 0.7406], ["H", "1d", 0.5, 0, 0], ["P", "2i", 0.0816, 0.4122, 0.3607], ["P", "2i", 0.2803, 0.4004, 0.1281], ["O", "2i", 0.0554, 0.7369, 0.3628], ["O", "2i", 0.0796, 0.3275, 0.2321], ["O", "2i", 0.1297, 0.752, 0.1289], ["O", "2i", 0.2054, 0.5917, 0.5738], ["O", "2i", 0.2616, 0.2406, 0.0253], ["O", "2i", 0.3814, 0.7368, 0.8529], ["O", "2i", 0.4014, 0.1517, 0.383]]}}, "values": {"formation_energy_eV_per_atom": -2.17, "energy_above_hull_meV_per_atom": 31, "band_gap_eV": 2.47, "gap_is_direct": false, "least_direct_gap_eV": 2.5, "density_g_per_cm3": 3.08, "volume_Å3_per_atom": 11.14, "magnetic_order": "antiferromagnetic", "kind_of_order_is_decided_in_this_method": true, "net_moment_μB_per_formula_unit": 0.0, "dimensions_of_bonding": 3, "is_polar": false, "nearest_neighbours_Å": {"H–O": 1.19, "P–O": 1.5, "Li–O": 1.9, "Cu–O": 1.93}, "neighbours": {"Li1": "6 O (2 at 2.02, 2 at 2.11 and 2 at 2.19 Å) [LiO₆ octahedron, angles 75 to 105°]", "Li2": "4 O (1 at 1.90, 2 at 2.03 and 1 at 2.06 Å) [LiO₄, with angles of 92 to 132°]", "Cu": "5 O (4 at 1.93 to 2.01 and 1 at 2.44 Å)", "H": "2 O at 1.19 Å (180° apart)", "P1 and P2": "4 O at 1.50 to 1.64 Å", "O1, O3, O6 and O7": "1 P at 1.51 to 1.54 Å, 1 Cu at 1.93 to 2.01 Å and 1 Li at 2.02 to 2.19 Å", "O2": "2 P at 1.63 and 1.64 Å (118° apart) and 1 Cu at 2.44 Å", "O4": "1 P at 1.50 Å and 2 Li at 1.90 and 2.03 Å", "O5": "1 H at 1.19 Å, 1 P at 1.52 Å and 1 Li at 2.11 Å"}, "shortest_distances_of_other_pairs_Å": {"Li–Li": 2.74, "Li–Cu": 3.11}, "lowest_mixture_of_other_formulas": [{"formula": "Li2CuP2O7", "space_group": "C2/c", "share_of_atoms": 0.583, "formation_energy_eV_per_atom": -2.316, "structure_is_from": "the Materials Project"}, {"formula": "LiH2PO4", "space_group": "Pna2_1", "share_of_atoms": 0.167, "formation_energy_eV_per_atom": -2.031, "structure_is_from": "the Materials Project"}, {"formula": "Cu2P2O7", "space_group": "C2/c", "share_of_atoms": 0.153, "formation_energy_eV_per_atom": -1.918, "structure_is_from": "the Materials Project"}, {"formula": "LiCuP3O9", "space_group": "P2_12_12_1", "share_of_atoms": 0.097, "formation_energy_eV_per_atom": -2.259, "structure_is_from": "the Materials Project"}], "energy_above_that_mixture_meV_per_atom": 31}, "notes_on_the_results": {"notes": ["DFT reaches this structure both by itself and after a learned potential has taken the relaxation's first steps. No distortion of lower symmetry was looked for, except any that an order of spins or orbitals brings, so the crystal may be unstable against one.", "The crystal's relaxation moved far from the starting structure.", "Through its 6 O, Li1 shares edges with 2 Cu, and corners with 6 P. Through its 4 O, Li2 shares an edge with 1 Li, and corners with 2 Cu and 4 P. Through its 5 O, Cu shares an edge with 1 Li, and corners with 2 Li and 6 P. Through its 4 O, P1 shares corners with 4 Li, 3 Cu and 1 P (P–O–P 118°). Through its 4 O, P2 shares corners with 3 Li, 3 Cu and 1 P (P–O–P 118°).", "Occupations of the d shells' natural orbitals, out of 1 for each spin, with U = 3 eV on Cu: Cu, majority 1.00 × 3, 0.99 × 2 and minority 1.00 × 3, 0.99, 0.29.", "The electrons with a U may settle in several states, and this is the lowest that a search found in this cell."]}, "run_times": {"relaxation_and_ground_state": ["The learned potential PET-MAD, first guess at the structure, which DFT may not use (24 atoms): 23 s on 4 vCPUs (AMD EPYC).", "r²SCAN+U single point, 36 runs (spin-polarised): from 5 s (24 atoms, 24 k-points, light settings) to 36 s (48 atoms, 36 k-points, light settings) on 16 vCPUs, summing to 9.6 min.", "r²SCAN+U single point (24 atoms, 24 k-points, light settings): 12 s on 4 vCPUs (Intel Xeon).", "r²SCAN+U search for the lowest filling of the orbitals, 2 runs (24 atoms, 12 k-points, spin-polarised, light settings): 1.9 to 2.0 min each on 4 vCPUs (Intel Xeon).", "r²SCAN+U search for the lowest filling of the orbitals (48 atoms, 6 k-points, spin-polarised, light settings): 33 s on 16 vCPUs (Intel Xeon).", "r²SCAN+U relaxation, 5 runs (spin-polarised): from 7 s (24 atoms, 24 k-points, 2 steps) to 33 s (24 atoms, 40 k-points, 8 steps) on 16 vCPUs, summing to 1.9 min.", "r²SCAN+U single point with band energies, 2 runs (48 atoms, 96 k-points, spin-polarised): 2.0 min (bands at 51 k-points) and 4.0 min (bands at 98 k-points) on 16 vCPUs (Intel Xeon).", "Together these used 5.1 vCPU-hours."]}}